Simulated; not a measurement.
{"formula": "Ca2ZnPN", "space_group": "P2_1/m", "property": "effective masses", "method": {"name": "r²SCAN without spin–orbit coupling or phonons, as the bare bands' conductivity masses, averaged over each edge's carriers at 300 K", "program": "The DFT code and BoltzTraP2 26.3.1", "known_error": "In our tests against HSE06 with spin–orbit coupling, r²SCAN's mean masses were 8% off for the electrons of 12 semiconductors and 13% off for the holes of nine, which were mostly too light."}, "notes": ["A carrier's mass is the harmonic mean over directions.", "The distance to the next band is the least at one k-point, among the states within 0.1 eV of the edge.", "Coordinates of k are in the reciprocal axes of the conventional cell.", "The remaining notes are on the crystal's structure and ground state.", "The gap in r²SCAN is typically 20 to 30% too narrow, by our tests."], "values": {"electron_mass_mₑ": 0.95, "electron_masses_by_direction_mₑ": {"along b": 0.76, "at 19° from the normal to the bc plane": 0.9, "at 19° from c": 1.4}, "electron_density_of_states_mass_mₑ": 2.6, "effective_density_of_conduction_states_at_300_K_per_cm3": 1.1e+20, "conduction_bottom_at": "near k = (0.32, 0.5, −0.22)", "distance_to_the_next_conduction_band_eV": 0.0, "hole_mass_mₑ": 0.35, "hole_masses_by_direction_mₑ": {"along b": 0.14, "at 2° from c": 1.1, "at 2° from the normal to the bc plane": 2.0}, "hole_density_of_states_mass_mₑ": 0.64, "effective_density_of_valence_states_at_300_K_per_cm3": 1.3e+19, "valence_top_at": "Γ", "distance_to_the_next_valence_band_eV": 0.58}, "structure": {"cell": {"a": 6.582, "b": 3.768, "c": 7.902, "beta": 107.37}, "sites": [["Ca", "2e", 0.1739, 0.25, 0.3755], ["Ca", "2e", 0.194, 0.25, 0.9657], ["Zn", "2e", 0.5264, 0.25, 0.7457], ["P", "2e", 0.6902, 0.25, 0.3029], ["N", "2e", 0.8301, 0.25, 0.8271]], "relaxed_in": "r²SCAN", "starting_structure": "a calculated one from the Alexandria database"}, "ground_state": {"method": "r²SCAN", "program": "dft", "energy_above_hull_meV_per_atom": 16, "magnetic_order": "none"}, "notes_on_the_results": {"notes": ["Two bands meet at the conduction bottom."]}, "run_times": {"this_property": ["r²SCAN single point with band energies, 2 runs (10 atoms, 50 k-points): 8 s (bands at 1 k-point) and 16 s (bands at 84 k-points) on 4 vCPUs (AMD EPYC).", "r²SCAN single point with band energies, 4 runs (10 atoms, 50 k-points): from 12 s (bands at 283 k-points) to 19 s (bands at 320 k-points) on 16 vCPUs (AMD EPYC), summing to 58 s.", "BoltzTraP2, band interpolation and Boltzmann transport (10 atoms, 4 bands, 572 irreducible k-points): 5 s on 4 vCPUs (AMD EPYC).", "Together these used 17 vCPU-minutes."]}}